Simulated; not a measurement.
{"material": "LaPd₅ on β-Ga₂O₃(100)", "family": "contacts to zinc oxide and gallium oxide", "design": {"semiconductor": "beta-Ga2O3", "face": "(100)", "contact": "LaPd5"}, "name": "LaPd₅ on β-Ga₂O₃(100)", "semiconductor": "beta-Ga2O3", "semiconductor_face": "(100)", "contact": "LaPd5", "contact_structure": "relaxed from COD 1522597", "contact_space_group": "P6/mmm", "spin": "none, so any magnetic order is left out", "terminating_element": null, "segregated_element": null, "method": "Periodic cells of alternating semiconductor and contact, each with two interfaces and its own orientation of the contact, which takes the strain. The learned potential PET-MAD chose each cell's endings and arrangement. The DFT code then relaxed all but the semiconductor's middle in r²SCAN (PAW, 480 eV). A barrier joins r²SCAN's Fermi level to the bulk's HSE06 band edges through the electrostatic potential in that middle. It and the interface energy are means of the cell's two interfaces. The interface energy is against the bulk semiconductor and the strained contact, whose strain energy is the learned potential's, at the chemical potentials given, which are in the middle of any range that is left free, and against the pure element for any added atoms. That with no reservoir has each cell at the potentials that favour it least, of those that the two crystals allow. A relaxation has settled once its forces are under 0.12 eV/Å and the next step promises under 0.03 eV, or once they are under 0.35 eV/Å and two steps have gained under 0.03 eV.", "check_against_measurements": {"summary": "This method failed its comparison with measurements on such contacts. Against published electron barriers of 28 contacts on ZnO and β-Ga₂O₃, it was 0.57 eV off (root mean square), and 0.28 eV too low on average. The difference between two contacts was 0.75 eV off, which is worse than the 0.25 eV of predicting none, as it makes barriers vary with the metal far more than measured ones do. Compounds and interface energies are unchecked. That comparison came before the search was made to favour stoichiometric faces, and a rerun of most of its cases was still worse than predicting none. The calculated gaps of ZnO and β-Ga₂O₃ are only 2.50 and 4.19 eV, against a measured 3.35 (as quoted in Allen's thesis, University of Canterbury, 2008) and 4.88 (as quoted by Mock et al., Physical Review B 96, 245205, 2017), so hole barriers are probably too low. So these values are this method's, and aren't known to be a real contact's.", "properties": {}}, "notes": ["every interface is clean and at 0 K; the search lets the outer 3 to 4 Å of each crystal mix, which for a reactive metal can take up most or all of the contact, as that may be only 11 Å thick", "the search is short and can miss the lowest arrangement, and the barriers have no image lowering or band bending", "the k-mesh is shifted to leave out the zone's centre, so states at a band's very edge aren't sampled; a negative barrier means that the Fermi level lies in the band, and its size is rough", "in choosing the cells, any more or less O than a stoichiometric face has was priced at whichever end of the semiconductor's range of chemical potentials favours it least"], "caution": "Some of these results are doubtful; see the notes after them.", "electron_barrier_eV": 0.4, "hole_barrier_eV": 3.79, "hse06_band_gap_eV": 4.19, "interface_energy_J_per_m2": -0.38, "interface_energy_with_no_reservoir_J_per_m2": 0.87, "values_are": "means over the cells", "cells_without_a_result": 0, "barrier_standard_error_eV": 0.71, "barrier_standard_error_is": "from the difference between a cell's two interfaces", "chemical_potentials_against_the_elements_eV": {"Ga": -2.61, "O": -1.74, "La": -1.82, "Pd": -0.36}, "cells": [{"contact_face": "(10-10)", "contact_strains_percent": [5.5, -6.7], "area_angstrom2": 70.6, "formula": "Ga61La14O93Pd47", "electron_barrier_eV": 0.4, "hole_barrier_eV": 3.79, "interface_energy_J_per_m2": -0.38, "rough_electron_barriers_at_the_semiconductors_upper_and_lower_faces_from_the_field_in_its_middle_eV": [-0.32, 1.11], "k_mesh": [4, 4, 1], "largest_force_eV_per_angstrom": 0.076, "relaxation_settled": true, "thickest_mixed_layer_angstrom": 2.7, "contact_atoms": 61, "contact_atoms_over_3.6_angstrom_from_the_semiconductors": 43, "structure_from_the_learned_potential": {"lattice_angstrom": [[3.038, 5.808, 0.0], [-9.115, 5.808, 0.0], [-2.362, 3.23, 40.175]], "species": ["Pd", "Pd", "Pd", "Pd", "Pd", "Pd", "Pd", "Pd", "Pd", "Pd", "Pd", "Pd", "Ga", "La", "La", "Pd", "Pd", "Pd", "La", "O", "O", "O", "O", "O", "La", "Ga", "Ga", "Ga", "Ga", "Ga", "O", "O", "O", "O", "O", "O", "O", "O", "Ga", "Ga", "Ga", "Ga", "Ga", "Ga", "Ga", "Ga", "O", "O", "O", "O", "O", "O", "O", "O", "O", "O", "O", "O", "O", "O", "O", "O", "Ga", "Ga", "Ga", "Ga", "Ga", "Ga", "Ga", "Ga", "O", "O", "O", "O", "O", "O", "O", "O", "Ga", "Ga", "Ga", "Ga", "Ga", "Ga", "Ga", "Ga", "O", "O", "O", "O", "O", "O", "O", "O", "O", "O", "O", "O", "O", "O", "O", "O", "Ga", "Ga", "Ga", "Ga", "Ga", "Ga", "Ga", "Ga", "O", "O", "O", "O", "O", "O", "O", "O", "Ga", "Ga", "Ga", "Ga", "Ga", "Ga", "Ga", "Ga", "O", "O", "O", "O", "O", "O", "O", "O", "O", "O", "O", "O", "O", "O", "O", "O", "Ga", "Ga", "Ga", "Ga", "Ga", "Ga", "Ga", "Ga", "O", "O", "O", "O", "O", "O", "O", "O", "Ga", "Ga", "Ga", "Ga", "Ga", "Ga", "Ga", "O", "O", "O", "O", "O", "O", "O", "La", "O", "La", "Pd", "La", "Pd", "La", "Pd", "Pd", "Pd", "Pd", "Pd", "Pd", "Pd", "Pd", "Pd", "Pd", "Pd", "Pd", "La", "La", "La", "Pd", "Pd", "Pd", "Pd", "Pd", "Pd", "Pd", "Pd", "Pd", "Pd", "Pd", "Pd", "Pd", "Pd", "Pd", "La", "La", "La", "Pd", "Pd", "Pd"], "cartesian_positions_angstrom": [[2.428, 5.246, -16.223], [-4.421, 7.129, -16.214], [-3.017, 3.129, -15.969], [-2.174, 5.805, -15.594], [-5.628, 4.688, -15.714], [-0.246, 2.058, -15.771], [-5.055, 9.335, -15.033], [0.392, 6.253, -14.866], [-6.795, 7.047, -14.883], [-1.224, 3.877, -13.964], [1.458, 3.692, -14.288], [-2.564, 8.248, -14.314], [-3.194, 2.49, -13.608], [-4.106, 5.767, -13.272], [-0.115, 0.805, -13.172], [-6.797, 4.835, -13.208], [-1.346, 6.342, -12.691], [0.426, 4.569, -11.967], [-6.046, 8.77, -11.592], [-4.193, 4.587, -11.301], [-4.362, 7.245, -11.325], [-4.231, 10.177, -11.142], [-1.365, 1.512, -11.195], [-7.778, 7.206, -11.152], [-2.306, 8.545, -10.887], [-0.055, 2.68, -10.645], [-1.32, 5.528, -10.234], [1.478, 5.786, -10.111], [-4.38, 5.889, -10.022], [-7.51, 5.778, -9.98], [-5.94, 5.886, -9.037], [3.04, 5.809, -9.067], [-2.798, 5.962, -9.106], [-6.121, 8.723, -9.015], [0.016, 5.896, -8.977], [-3.177, 2.943, -8.908], [-0.07, 2.862, -8.817], [-3.055, 8.751, -8.754], [-4.652, 8.758, -7.872], [-1.678, 2.914, -7.862], [1.536, 2.94, -7.867], [-4.564, 2.952, -7.716], [3.023, 5.774, -7.066], [-2.997, 5.782, -7.059], [-6.064, 5.771, -7.042], [-0.003, 5.727, -7.046], [-4.572, 10.393, -7.044], [-1.532, 4.529, -6.989], [1.528, 4.537, -6.994], [-4.529, 4.611, -6.96], [-7.584, 7.154, -6.918], [-4.57, 7.168, -6.903], [-1.531, 1.334, -6.886], [-1.522, 7.137, -6.832], [-3.046, 5.969, -5.048], [0.008, 5.954, -5.057], [-6.089, 5.967, -5.056], [0.007, 0.155, -5.066], [-3.038, 8.578, -4.931], [-3.038, 2.77, -4.931], [-6.076, 8.578, -4.931], [0.0, 2.77, -4.931], [-1.519, 7.369, -4.864], [-1.519, 1.561, -4.864], [-4.557, 7.369, -4.864], [-7.596, 7.369, -4.864], [-3.038, 4.38, -4.054], [0.0, 4.38, -4.054], [-6.076, 4.38, -4.054], [-6.076, 10.188, -4.054], [-1.519, 4.423, -3.02], [1.519, 4.423, -3.02], [-4.557, 4.423, -3.02], [-4.557, 10.231, -3.02], [-1.519, 7.234, -2.931], [-1.519, 1.426, -2.931], [-4.557, 7.234, -2.931], [-7.596, 7.234, -2.931], [0.0, 7.276, -1.897], [0.0, 1.469, -1.897], [-3.038, 7.276, -1.897], [-6.076, 7.276, -1.897], [-1.519, 4.288, -1.087], [1.519, 4.288, -1.087], [-4.557, 4.288, -1.087], [-4.557, 10.096, -1.087], [0.0, 3.079, -1.02], [-6.076, 8.886, -1.02], [-3.038, 3.079, -1.02], [-3.038, 8.886, -1.02], [0.0, 5.69, -0.913], [-6.076, 11.498, -0.913], [-3.038, 5.69, -0.913], [-6.076, 5.69, -0.913], [-1.519, 4.504, 0.913], [1.519, 4.504, 0.913], [-4.557, 4.504, 0.913], [-4.557, 10.312, 0.913], [-1.519, 7.116, 1.02], [-1.519, 1.308, 1.02], [-4.557, 7.116, 1.02], [-7.596, 7.116, 1.02], [0.0, 5.907, 1.087], [0.0, 0.099, 1.087], [-3.038, 5.907, 1.087], [-6.076, 5.907, 1.087], [-1.519, 2.918, 1.897], [1.519, 2.918, 1.897], [-4.557, 2.918, 1.897], [-4.557, 8.726, 1.897], [0.0, 2.961, 2.931], [-6.076, 8.769, 2.931], [-3.038, 2.961, 2.931], [-3.038, 8.769, 2.931], [0.0, 5.772, 3.02], [-6.076, 11.58, 3.02], [-3.038, 5.772, 3.02], [-6.076, 5.772, 3.02], [1.519, 5.814, 4.054], [-7.596, 5.814, 4.054], [-1.519, 5.814, 4.054], [-4.557, 5.814, 4.054], [0.0, 2.826, 4.864], [-6.076, 8.634, 4.864], [-3.038, 2.826, 4.864], [-3.038, 8.634, 4.864], [-7.596, 7.424, 4.931], [-4.557, 7.424, 4.931], [-1.519, 1.616, 4.931], [-1.519, 7.424, 4.931], [1.529, 4.236, 5.074], [-4.566, 10.05, 5.081], [-1.514, 4.235, 5.071], [-4.566, 4.235, 5.08], [-3.048, 8.85, 6.895], [-3.049, 3.049, 6.892], [0.019, 3.042, 6.916], [-6.081, 8.847, 6.933], [-6.071, 5.72, 6.991], [0.029, 5.607, 7.028], [-3.082, 5.639, 7.031], [-6.067, 11.466, 7.064], [-1.537, 4.456, 7.006], [-4.527, 10.282, 7.03], [1.559, 4.411, 7.04], [-4.608, 4.452, 7.074], [-0.005, 7.256, 7.782], [-3.127, 7.266, 7.857], [0.018, 1.475, 7.881], [-6.072, 7.281, 7.96], [-1.538, 7.217, 8.838], [-1.55, 1.485, 8.889], [-1.536, 4.322, 8.934], [-4.447, 10.248, 8.95], [-7.617, 7.356, 9.038], [-4.56, 7.322, 9.024], [1.604, 4.29, 9.078], [-4.664, 4.265, 9.062], [-0.008, 4.389, 9.918], [-3.068, 4.228, 9.94], [-5.948, 10.404, 9.988], [-6.183, 4.015, 10.201], [-1.533, 6.92, 10.674], [-1.612, 1.492, 10.79], [-7.829, 7.587, 10.975], [0.021, 5.898, 11.002], [-0.078, 0.348, 11.008], [-3.063, 2.695, 11.034], [-0.271, 2.952, 11.06], [-2.8, 5.556, 11.208], [-2.624, 8.293, 11.269], [-5.083, 9.492, 11.325], [-4.706, 7.164, 11.557], [-5.821, 5.093, 11.674], [-4.357, 3.687, 12.959], [-6.883, 8.007, 13.241], [-7.908, 5.238, 13.165], [0.945, 6.346, 13.246], [-0.422, 3.54, 13.559], [-4.987, 6.341, 14.541], [2.031, 4.358, 14.904], [-3.02, 2.402, 14.963], [-4.649, 8.831, 15.053], [-0.586, 1.097, 15.337], [-2.696, 4.938, 15.294], [-0.103, 5.785, 15.803], [-5.214, 4.103, 15.804], [-7.125, 7.78, 15.945], [-2.499, 7.361, 15.998], [-7.734, 5.274, 16.375], [-0.804, 3.376, 16.561], [-3.296, 2.434, 18.04], [-5.029, 6.381, 17.718], [1.924, 4.372, 18.02], [-1.831, 5.456, 17.883], [-3.748, 9.015, 17.779], [0.188, 1.348, 17.926], [-2.753, 7.274, 19.592], [-7.429, 5.433, 19.189], [-0.695, 3.423, 19.337], [-0.372, 5.848, 20.177], [-5.379, 3.945, 20.074], [-7.49, 7.832, 20.166], [-0.914, 1.06, 20.451], [-2.86, 4.816, 20.367], [-4.972, 8.916, 20.203], [-3.31, 2.394, 21.214], [-5.13, 6.401, 20.893], [1.787, 4.423, 21.176], [-0.651, 3.314, 22.468], [-2.782, 7.48, 22.648], [-7.658, 5.471, 22.348], [0.356, 6.071, 22.842], [-4.48, 4.422, 22.598], [-6.145, 8.251, 22.518]]}, "structure_relaxed_in_r2scan": {"lattice_angstrom": [[3.038, 5.808, 0.0], [-9.115, 5.808, 0.0], [-2.384, 3.311, 40.182]], "species": ["Pd", "Pd", "Pd", "Pd", "Pd", "Pd", "Pd", "Pd", "Pd", "Pd", "Pd", "Pd", "Ga", "La", "La", "Pd", "Pd", "Pd", "La", "O", "O", "O", "O", "O", "La", "Ga", "Ga", "Ga", "Ga", "Ga", "O", "O", "O", "O", "O", "O", "O", "O", "Ga", "Ga", "Ga", "Ga", "Ga", "Ga", "Ga", "Ga", "O", "O", "O", "O", "O", "O", "O", "O", "O", "O", "O", "O", "O", "O", "O", "O", "Ga", "Ga", "Ga", "Ga", "Ga", "Ga", "Ga", "Ga", "O", "O", "O", "O", "O", "O", "O", "O", "Ga", "Ga", "Ga", "Ga", "Ga", "Ga", "Ga", "Ga", "O", "O", "O", "O", "O", "O", "O", "O", "O", "O", "O", "O", "O", "O", "O", "O", "Ga", "Ga", "Ga", "Ga", "Ga", "Ga", "Ga", "Ga", "O", "O", "O", "O", "O", "O", "O", "O", "Ga", "Ga", "Ga", "Ga", "Ga", "Ga", "Ga", "Ga", "O", "O", "O", "O", "O", "O", "O", "O", "O", "O", "O", "O", "O", "O", "O", "O", "Ga", "Ga", "Ga", "Ga", "Ga", "Ga", "Ga", "Ga", "O", "O", "O", "O", "O", "O", "O", "O", "Ga", "Ga", "Ga", "Ga", "Ga", "Ga", "Ga", "O", "O", "O", "O", "O", "O", "O", "La", "O", "La", "Pd", "La", "Pd", "La", "Pd", "Pd", "Pd", "Pd", "Pd", "Pd", "Pd", "Pd", "Pd", "Pd", "Pd", "Pd", "La", "La", "La", "Pd", "Pd", "Pd", "Pd", "Pd", "Pd", "Pd", "Pd", "Pd", "Pd", "Pd", "Pd", "Pd", "Pd", "Pd", "La", "La", "La", "Pd", "Pd", "Pd"], "cartesian_positions_angstrom": [[2.422, 5.239, -16.253], [-4.406, 7.095, -16.259], [-3.019, 3.107, -15.909], [-2.168, 5.748, -15.587], [-5.623, 4.694, -15.752], [-0.287, 2.049, -15.707], [-5.039, 9.317, -15.071], [0.384, 6.275, -14.89], [-6.762, 7.088, -14.865], [-1.234, 3.866, -13.908], [1.453, 3.716, -14.316], [-2.508, 8.24, -14.372], [-3.179, 2.47, -13.546], [-4.086, 5.786, -13.304], [-0.085, 0.752, -13.163], [-6.736, 4.776, -13.258], [-1.345, 6.323, -12.681], [0.439, 4.567, -11.981], [-6.046, 8.755, -11.701], [-4.241, 4.636, -11.301], [-4.372, 7.269, -11.305], [-4.314, 10.221, -11.152], [-1.318, 1.481, -11.202], [-7.75, 7.237, -11.12], [-2.354, 8.616, -10.883], [-0.054, 2.697, -10.645], [-1.346, 5.589, -10.241], [1.503, 5.745, -10.109], [-4.39, 5.923, -10.005], [-7.527, 5.795, -9.959], [-5.95, 5.868, -9.015], [3.044, 5.835, -9.016], [-2.833, 5.94, -9.049], [-6.118, 8.724, -8.986], [0.018, 5.874, -8.974], [-3.174, 2.941, -8.884], [-0.071, 2.871, -8.809], [-3.058, 8.741, -8.728], [-4.659, 8.763, -7.858], [-1.672, 2.92, -7.856], [1.535, 2.944, -7.868], [-4.564, 2.952, -7.706], [3.022, 5.771, -7.056], [-3.002, 5.775, -7.058], [-6.065, 5.77, -7.034], [-0.003, 5.726, -7.05], [-4.569, 10.388, -7.0], [-1.531, 4.526, -6.957], [1.524, 4.534, -6.964], [-4.535, 4.602, -6.918], [-7.587, 7.159, -6.89], [-4.575, 7.167, -6.875], [-1.534, 1.335, -6.864], [-1.52, 7.134, -6.815], [-3.046, 5.976, -5.021], [0.008, 5.962, -5.03], [-6.09, 5.974, -5.026], [0.003, 0.163, -5.038], [-3.038, 8.578, -4.931], [-3.038, 2.77, -4.931], [-6.076, 8.578, -4.931], [0.0, 2.77, -4.931], [-1.519, 7.369, -4.864], [-1.519, 1.561, -4.864], [-4.557, 7.369, -4.864], [-7.596, 7.369, -4.864], [-3.038, 4.38, -4.054], [0.0, 4.38, -4.054], [-6.076, 4.38, -4.054], [-6.076, 10.188, -4.054], [-1.519, 4.423, -3.02], [1.519, 4.423, -3.02], [-4.557, 4.423, -3.02], [-4.557, 10.231, -3.02], [-1.519, 7.234, -2.931], [-1.519, 1.426, -2.931], [-4.557, 7.234, -2.931], [-7.596, 7.234, -2.931], [0.0, 7.276, -1.897], [0.0, 1.469, -1.897], [-3.038, 7.276, -1.897], [-6.076, 7.276, -1.897], [-1.519, 4.288, -1.087], [1.519, 4.288, -1.087], [-4.557, 4.288, -1.087], [-4.557, 10.096, -1.087], [0.0, 3.079, -1.02], [-6.076, 8.886, -1.02], [-3.038, 3.079, -1.02], [-3.038, 8.886, -1.02], [0.0, 5.69, -0.913], [-6.076, 11.498, -0.913], [-3.038, 5.69, -0.913], [-6.076, 5.69, -0.913], [-1.519, 4.504, 0.913], [1.519, 4.504, 0.913], [-4.557, 4.504, 0.913], [-4.557, 10.312, 0.913], [-1.519, 7.116, 1.02], [-1.519, 1.308, 1.02], [-4.557, 7.116, 1.02], [-7.596, 7.116, 1.02], [0.0, 5.907, 1.087], [0.0, 0.099, 1.087], [-3.038, 5.907, 1.087], [-6.076, 5.907, 1.087], [-1.519, 2.918, 1.897], [1.519, 2.918, 1.897], [-4.557, 2.918, 1.897], [-4.557, 8.726, 1.897], [0.0, 2.961, 2.931], [-6.076, 8.769, 2.931], [-3.038, 2.961, 2.931], [-3.038, 8.769, 2.931], [0.0, 5.772, 3.02], [-6.076, 11.58, 3.02], [-3.038, 5.772, 3.02], [-6.076, 5.772, 3.02], [1.519, 5.814, 4.054], [-7.596, 5.814, 4.054], [-1.519, 5.814, 4.054], [-4.557, 5.814, 4.054], [0.0, 2.826, 4.864], [-6.076, 8.634, 4.864], [-3.038, 2.826, 4.864], [-3.038, 8.634, 4.864], [-7.596, 7.424, 4.931], [-4.557, 7.424, 4.931], [-1.519, 1.616, 4.931], [-1.519, 7.424, 4.931], [1.529, 4.228, 5.048], [-4.563, 10.042, 5.053], [-1.514, 4.229, 5.046], [-4.565, 4.228, 5.054], [-3.046, 8.846, 6.867], [-3.046, 3.042, 6.864], [0.02, 3.034, 6.886], [-6.077, 8.846, 6.9], [-6.065, 5.715, 6.958], [0.034, 5.609, 6.983], [-3.081, 5.635, 6.993], [-6.068, 11.469, 7.011], [-1.533, 4.456, 6.998], [-4.525, 10.285, 7.022], [1.561, 4.409, 7.039], [-4.606, 4.447, 7.08], [0.013, 7.248, 7.774], [-3.124, 7.258, 7.847], [0.017, 1.463, 7.878], [-6.064, 7.273, 7.948], [-1.527, 7.198, 8.798], [-1.544, 1.469, 8.88], [-1.535, 4.303, 8.902], [-4.454, 10.245, 8.92], [-7.609, 7.355, 8.998], [-4.556, 7.313, 8.999], [1.608, 4.293, 9.047], [-4.67, 4.248, 9.04], [-0.006, 4.368, 9.896], [-3.07, 4.213, 9.924], [-5.946, 10.375, 9.987], [-6.208, 3.996, 10.204], [-1.498, 6.923, 10.641], [-1.593, 1.474, 10.818], [-7.805, 7.584, 10.959], [0.034, 5.876, 10.967], [-0.046, 0.335, 10.966], [-3.073, 2.669, 10.984], [-0.263, 2.942, 11.036], [-2.766, 5.558, 11.146], [-2.615, 8.269, 11.225], [-5.026, 9.471, 11.287], [-4.654, 7.125, 11.638], [-5.79, 5.077, 11.653], [-4.384, 3.601, 13.008], [-6.908, 8.068, 13.223], [-7.888, 5.254, 13.189], [0.934, 6.408, 13.216], [-0.419, 3.642, 13.529], [-4.985, 6.413, 14.49], [2.009, 4.391, 14.906], [-2.984, 2.457, 14.996], [-4.668, 8.884, 15.041], [-0.594, 1.12, 15.309], [-2.698, 5.017, 15.193], [-0.118, 5.838, 15.772], [-5.235, 4.159, 15.72], [-7.18, 7.815, 15.915], [-2.502, 7.408, 16.017], [-7.778, 5.315, 16.388], [-0.768, 3.414, 16.516], [-3.282, 2.48, 18.066], [-5.04, 6.44, 17.713], [1.897, 4.43, 18.047], [-1.855, 5.429, 17.835], [-3.692, 9.106, 17.754], [0.14, 1.369, 17.934], [-2.77, 7.295, 19.465], [-7.387, 5.484, 19.142], [-0.686, 3.462, 19.32], [-0.424, 5.901, 20.137], [-5.464, 3.933, 20.155], [-7.547, 7.834, 20.2], [-0.981, 1.128, 20.492], [-2.917, 4.847, 20.326], [-5.058, 8.963, 20.112], [-3.366, 2.44, 21.205], [-5.156, 6.442, 20.806], [1.727, 4.449, 21.152], [-0.716, 3.416, 22.479], [-2.829, 7.474, 22.563], [-7.676, 5.529, 22.332], [0.376, 6.148, 22.81], [-4.503, 4.512, 22.593], [-6.127, 8.281, 22.502]]}}], "notes_on_the_results": {"notes": ["in cell 1 one or more of the contact's atoms have at least four O neighbours, as in their oxide, which the mixed layer's thickness can miss; the barrier is that of this reacted interface", "at electron barriers under 0.31 eV the Fermi level is inside r²SCAN's own conduction band, whose electrons may hold the barrier up", "in its cell the two crystals have mixed, so the interface isn't abrupt: the barrier there is that of the mixed layer found, and not of the contact's own crystal and face, and the interface energy includes the heat of that reaction, as far as this thin cell and short search let it go", "the search could add or remove atoms at the chemical potentials given, as if from a reservoir, and the interface energy includes what that gained; had the two crystals been their only source, with pure elements left over, the same cells would give 0.87 J/m², or less if those elements reacted in turn", "the valence edge is the highest level on the k-mesh, without spin–orbit coupling, so the gap and the hole barrier may be a little over this method's converged values"]}, "run_times": ["structure search with the learned potential PET-MAD (215 atoms): 1,373 s on 16 vCPUs (AMD EPYC).", "r²SCAN relaxation (215 atoms): 842 s on 16 vCPUs (AMD EPYC).", "r²SCAN single point (215 atoms): 512 s on 60 vCPUs (Intel Xeon)."]}